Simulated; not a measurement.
{"title": "H₂O breaking the Si–O back bond of (*O)₂Si(OH)₂, with a second H₂O as the proton's relay, on α-cristobalite SiO₂(101) with 4.9 NH₂ per nm² (after 1 H₂O)", "sort": "cleavage of a back bond", "process": "chemical etching, by neutral molecules or atoms in a vacuum, with no ions, light or solvent", "equation": "(*O)₂Si(OH)₂ + H₂O(g) + H₂O(g) → (*O)Si(OH)₃ + *OH + H₂O(g)", "notation": "A star marks an atom that is bound to the rest of the solid, a dot a dangling bond, and (g) one molecule or atom in the gas.", "surface": "α-cristobalite SiO₂(101) with 4.9 NH₂ per nm². On the reacting Si atom, OH took the place of NH₂. The surface had already been through (*O)₃Si(OH) + H₂O(g) → (*O)₂Si(OH)₂ + *OH. Each earlier step gave the lowest such product that a search found, whatever its barrier.", "molecules": ["H₂O, water"], "series": [{"series": "A molecule breaks one of a surface atom's bonds (the etchant: H₂O; the surface: α-cristobalite SiO₂(101) with 4.9 NH₂ per nm²; the site: 1; the bond: to *O (a back bond); the atom's end groups: (OH)₂; the atom's bonds to the solid: 2; the earlier steps: 1 × H₂O)", "what_changes": "the proton's relay", "here": "H₂O"}, {"series": "A molecule breaks one of a surface atom's bonds (the etchant: H₂O; the proton's relay: H₂O; the atom's end groups: (OH)₂; the atom's bonds to the solid: 2; the earlier steps: 1 × H₂O; the kind of bond: one to the solid)", "what_changes": "the surface and its site, and where an atom has unlike bonds the one that breaks", "here": "α-cristobalite SiO₂(101) with 4.9 NH₂ per nm²; site 1; (*O)₂Si(OH)₂; bond to *O (a back bond)"}, {"series": "A molecule breaks one of a surface atom's bonds (the etchant: H₂O; the proton's relay: H₂O; the surface: α-cristobalite SiO₂(101) with 4.9 NH₂ per nm²; the site: 1; the atom's end groups at first: (OH); the kind of bond: one to the solid; the earlier steps' gas: H₂O)", "what_changes": "the number of earlier steps on that atom", "here": "1, (*O)₂Si(OH)₂, bond to *O (a back bond)"}], "method": {"slab": "The slab was cut from the bulk crystal, with two sheets of tetrahedra. Its lowest layers are held at the bulk's places, and their cut bonds are capped with H. Its top was annealed with the learned potential PET-MAD-S 1.6, and r²SCAN+rVV10 then chose among several forms. For this record DFT relaxed all but the 40 held atoms of the slab's 122 (Si₃₂N₇H₂₅O₅₈), in a periodic cell of 12.86 by 12.86 Å at 99° (1.63 nm²) that is 25 Å high. The cell's sides and the held atoms' places were set beforehand, with our DFT code, another plane-wave PAW code.", "dft": "Plane-wave PAW DFT in VASP 6.6.1, with a cutoff of 500 eV, the Γ point alone, Gaussian smearing of 0.01 eV and a dipole correction. Each gas is one molecule in a box, at the same cutoff. The PAW datasets are VASP's H_GW, N_GW_new, O_GW_new and Si, whose projectors are applied in real space on slabs. Structures were converged on r²SCAN+rVV10's own forces, to 0.03 eV/Å unless a doubt says otherwise, by our optimiser, in which a learned potential only chooses the next point. Each energy is then a single point from a fresh start, with its total moment held at a whole number. Where a closed shell on a slab had orbitals that polarise easily, or a narrow gap, a start with opposed moments was tried too, and a triplet if that won, if the gap was narrow or, in r²SCAN+rVV10, if one atom had filled and empty levels close together. A molecule with a small gap was tried at other total moments. Other methods began from r²SCAN+rVV10's moments, and on a slab kept an open shell's total. The lowest state is given, and that search can miss a lower one. The values in HSE06-D3(BJ), rev-vdW-DF2 and RPBE are such single points on r²SCAN+rVV10's structures, and not those methods' own minima or saddles. RPBE has no dispersion term, so can put a state that dispersion binds, as it does a large adsorbed molecule, far too high. Short launches in RPBE start each run, seed its spins, and print the charges of r²SCAN+rVV10's orbitals, which they then hold still. Their energies and forces, of which VASP can warn, aren't used. HSE06's exact exchange is on VASP's coarser grid (PRECFOCK = Fast), which by an estimate puts about 1% of such cases off by 0.02 to 0.05 eV, or over 10% of a small value.", "search": "Paths were searched with the potential PET-MAD (PET-MAD-S 1.6, learned from r²SCAN without spin), with D3(BJ) added. From 2 choices of reacting atoms it relaxed 179 poses with the bonds half made, tried to climb from 26 of them to saddles, and drove the bonds from 16 other starts, and found 31 paths, repeats included. 7 of the lowest paths were then tried in DFT. The record gives one that runs downhill from the gas if there is one, and otherwise the lowest, preferring those without side reactions. Each saddle has a negative curvature in DFT, and was followed down on both sides. A lower path, or another reaction altogether, may exist. Any barrier between the gas and the path's start wasn't searched for in DFT. Beside those counts, a second search from 40 new starts, with another learned potential, offered DFT two further paths. The lowest product was also sought by a second search, from new starts. Adsorbed forms were then sought again, by 236 relaxations on PET-MAD, this time also keeping those in which a proton passes to a base. DFT relaxed 2 of the new forms, which gave the adsorbed complex.", "clusters": "A value “on a cluster” is the slab's in HSE06-D3(BJ), plus the named method's less HSE06-D3(BJ)'s on H10O6Si2, which is cut from each structure around the reacting atoms, with H on its 4 cut bonds. A gas is its own cluster. Those runs are PySCF's, all-electron and scalar-relativistic (X2C), with density fitting and no counterpoise correction. The functionals are in x2c-TZVPPall with added diffuse functions, and the VV10 and rVV10 terms are evaluated on densities that were converged without them. CCSD(T) is on restricted Hartree–Fock orbitals in x2c-TZVPPall, with a frozen core, and without the empty natural orbitals that MP2 and HSE06 hardly fill. MP2 adds those orbitals and the step to x2c-QZVPPall with diffuse functions, without extrapolating. Whatever the cluster leaves out, such as most of a molecule's binding by dispersion, stays the hybrid's. As a test of the cut, the change from r²SCAN+rVV10 to HSE06-D3(BJ) in the barrier differs by 0.05 eV between cluster and slab, or 5% of that value. In six steps of deposition, ωB97M-V's values on a cluster lay a mean 0.07 eV (6%) from its values on the whole slab in our DFT code, mostly binding more, and 0.19 eV (25%) for one adsorption.", "zero_point_terms": "They are harmonic, from the vibrations of 14 atoms at and around the reacting bonds, with all the others held. DFT's are from central differences of 0.03 Å, which soften the turning of an X–H, so that a free H₂'s or HF's reads up to about 200i cm⁻¹. "}, "known_errors": ["Where 17 saddles from the same search were set against experiments, mostly for small molecules on silicon and metals, r²SCAN+rVV10's energy from the gas was off by 0.38 eV on average (70% of their mean size), and too low in 16. Against seven measured activation energies of eliminations from silanes, halodisilanes and germanes in the gas, r²SCAN+rVV10 with zero-point terms was off by 0.18 eV on average (8%), and missed our mark on the changes between like reactions (0.28 eV off, or about 100% of their mean size). On those molecules ωB97M-V (7%) and CCSD(T) (5%) met our marks. The highest step of one atom's removal didn't predict the measured activation energies of eight whole etches of Si and SiO₂, and missed our mark. Three of those, all by halogens or their atoms, had a stage for which no path to a stable product was found, and the other five were off by 0.8 eV on average (about 80%). These checks, and any counts of repeated searches, are from calculations in our DFT code, another code. The quickest 26 of 28 steps that were searched afresh in both codes had the same sort of outcome, though in one a search found only a part of the path. Their r²SCAN+rVV10 barriers and other energies differed by a mean 0.018 eV (under 2%), and by at most 0.05 eV but for two reaction energies (0.13 and 0.28 eV), whose searches probably found different products. The other 2 weren't compared.", "In a random 44 steps with a whole barrier, a harder search from another seed moved that by a mean 0.04 eV (3%), and lowered no highest saddle by over 0.05 eV, but in two it found only a barrier 0.3 or 0.5 eV (5 or 48%) higher. Of eight with a partial or stray path, it lowered one by 1.05 eV (75% of those barriers' mean). Of 11 with no barrier, it gave a saddle in one. ", "Energies are electronic ones, extrapolated to no smearing, with no zero-point, thermal or entropy terms and no spin–orbit coupling. They hold for this slab and coverage, and the slab's size wasn't varied for this case.", "A lower adsorbed form may still lie nearby. ", "A surface that earlier steps prepared may not be in its lowest form. "], "doubts": ["Some of these results are doubtful; see the notes after them."], "reacting_bonds": {"mechanism_searched": "The reacting Si atom gains OH, and the O atom from which it parts gains H. The proton goes by way of a second H₂O, which takes it and gives up one of its own.", "site_and_mechanism": "by a relay", "bonds_to_form": ["Si81–O123", "O126–H124", "O85–H127"], "bonds_to_break": ["O123–H124", "O126–H127", "Si81–O85"]}, "outcome": "One saddle was found on the path. The step's largest rise is from the adsorbed complex to the products apart.", "values": [{"quantity": "barrier", "definition": "The energy of the saddle less that of the adsorbed complex. The path itself starts 0.78 eV above the latter, and no barrier between those two was calculated.", "eV": {"r²SCAN+rVV10": 1.01, "CCSD(T) on a cluster": 1.22, "HSE06-D3(BJ)": 1.12, "rev-vdW-DF2": 0.96, "RPBE": 1.34, "ωB97M-V on a cluster": 1.14}, "agreement": "The slab's 3 methods with dispersion span 0.16 eV, or 16% of r²SCAN+rVV10's value.", "zero_point_term_to_add_eV": {"r²SCAN+rVV10": -0.03}}, {"quantity": "saddle's energy from the gas", "definition": "The energy of the saddle less that of the reactants apart. It's negative where the saddle lies below the gas's level.", "eV": {"r²SCAN+rVV10": -0.21, "CCSD(T) on a cluster": 0.2, "HSE06-D3(BJ)": 0.05, "rev-vdW-DF2": -0.09, "RPBE": 1.03, "ωB97M-V on a cluster": 0.1}, "agreement": "The slab's 3 methods with dispersion disagree on the sign, and span 0.26 eV, or 124% of r²SCAN+rVV10's value. RPBE, without dispersion, has the opposite sign to r²SCAN+rVV10. CCSD(T) on a cluster has the opposite sign to r²SCAN+rVV10. ωB97M-V on a cluster has the opposite sign to r²SCAN+rVV10.", "zero_point_term_to_add_eV": {"r²SCAN+rVV10": 0.18}}, {"quantity": "reverse barrier", "definition": "The energy of the saddle less that of the path's end.", "eV": {"r²SCAN+rVV10": 0.5, "CCSD(T) on a cluster": 0.71, "HSE06-D3(BJ)": 0.61, "rev-vdW-DF2": 0.46, "RPBE": 0.83, "ωB97M-V on a cluster": 0.66}, "agreement": "The slab's 3 methods with dispersion span 0.15 eV, or 30% of r²SCAN+rVV10's value.", "zero_point_term_to_add_eV": {"r²SCAN+rVV10": -0.04}}, {"quantity": "largest rise", "definition": "Each method's own largest rise from one state to a later one, between the reactants and the products, among the states that it calculated. In r²SCAN+rVV10 it's from the adsorbed complex to the products apart. In r²SCAN+rVV10 its surface after the step lies 0.38 eV above the lowest product found, so a better way to the gas may need up to that much less.", "eV": {"r²SCAN+rVV10": 1.28, "CCSD(T) on a cluster": 1.22, "HSE06-D3(BJ)": 1.22, "rev-vdW-DF2": 1.22, "RPBE": 1.34, "ωB97M-V on a cluster": 1.17}, "agreement": "The slab's 3 methods with dispersion span 0.06 eV, or 5% of r²SCAN+rVV10's value.", "zero_point_term_to_add_eV": {"r²SCAN+rVV10": -0.12}}, {"quantity": "adsorption energy", "definition": "The energy of the adsorbed complex less that of the reactants apart. It's negative where the gas binds, before it reacts. Only places near the reacting sites were searched.", "eV": {"r²SCAN+rVV10": -1.21, "CCSD(T) on a cluster": -1.02, "HSE06-D3(BJ)": -1.07, "rev-vdW-DF2": -1.06, "RPBE": -0.31, "ωB97M-V on a cluster": -1.04}, "agreement": "The slab's 3 methods with dispersion agree on the sign, and span 0.15 eV, or 12% of r²SCAN+rVV10's value. RPBE, without dispersion, has the same sign as r²SCAN+rVV10.", "zero_point_term_to_add_eV": {"r²SCAN+rVV10": 0.21}}, {"quantity": "reaction energy", "definition": "The energy of the products apart less that of the reactants apart. It's negative where the step releases energy. The surface after was relaxed from this path's end, and may not be in its lowest form.", "eV": {"r²SCAN+rVV10": 0.06, "CCSD(T) on a cluster": 0.17, "HSE06-D3(BJ)": 0.15, "rev-vdW-DF2": 0.17, "RPBE": 0.53, "ωB97M-V on a cluster": 0.13}, "agreement": "The slab's 3 methods with dispersion agree on the sign, and span 0.11 eV. RPBE, without dispersion, has the same sign as r²SCAN+rVV10.", "zero_point_term_to_add_eV": {"r²SCAN+rVV10": 0.09}}, {"quantity": "reaction energy to the lowest product found", "definition": "The same equation's energy, to the lowest product of a separate search over sites and conformers, which a learned potential proposed and DFT relaxed. No path to that product was calculated. This case's series take this value. Its route or site: by a relay. In it O78 is bonded to H127 and Si54; Si81 is bonded to O118, O120, O85 and O123; O123 is bonded to H125 and Si81; H127 is bonded to O78.", "eV": {"r²SCAN+rVV10": -0.31, "HSE06-D3(BJ)": -0.24, "rev-vdW-DF2": -0.28, "RPBE": -0.12}, "agreement": "The slab's 3 methods with dispersion agree on the sign, and span 0.07 eV, or 23% of r²SCAN+rVV10's value. RPBE, without dispersion, has the same sign as r²SCAN+rVV10."}, {"quantity": "reaction energy before anything leaves", "definition": "The energy of the path's end less that of the reactants apart.", "eV": {"r²SCAN+rVV10": -0.71, "CCSD(T) on a cluster": -0.51, "HSE06-D3(BJ)": -0.57, "rev-vdW-DF2": -0.55, "RPBE": 0.19, "ωB97M-V on a cluster": -0.56}, "agreement": "The slab's 3 methods with dispersion agree on the sign, and span 0.16 eV, or 23% of r²SCAN+rVV10's value. RPBE, without dispersion, has the opposite sign to r²SCAN+rVV10.", "zero_point_term_to_add_eV": {"r²SCAN+rVV10": 0.22}}, {"quantity": "desorption energy of what leaves", "definition": "The energy of the products apart less that of the path's end. It includes the surface's relaxation afterwards, and no barrier to it was searched for. In r²SCAN+rVV10 its surface after the step lies 0.38 eV above the lowest product found, so a better way to the gas may need up to that much less.", "eV": {"r²SCAN+rVV10": 0.77, "CCSD(T) on a cluster": 0.69, "HSE06-D3(BJ)": 0.72, "rev-vdW-DF2": 0.72, "RPBE": 0.34, "ωB97M-V on a cluster": 0.7}, "agreement": "The slab's 3 methods with dispersion agree on the sign, and span 0.05 eV, or 6% of r²SCAN+rVV10's value. RPBE, without dispersion, has the same sign as r²SCAN+rVV10.", "zero_point_term_to_add_eV": {"r²SCAN+rVV10": -0.13}}], "rate_constants": {"about": "log₁₀ of rates in s⁻¹ over one saddle at one site, by harmonic transition-state theory. Each takes its method's energies, and r²SCAN+rVV10's quantum vibrations of the atoms that the zero-point terms cover, with those under 50 cm⁻¹ raised to that. The spread is that of the methods with dispersion. It isn't the whole error, since tunnelling, other paths, anharmonic motion and the other atoms' entropy are left out. None is given where a barrier is too low for the theory, or from a molecule that the method binds by under 3kT. They haven't been checked against measurements, and aren't rates of growth or etching.", "tables": [{"of": "From the adsorbed complex over the saddle. The molecule can desorb instead, so this doesn't rank gases by how readily they react. The products lie above this saddle, so the whole step can be far slower.", "rates": [{"celsius": 25, "log10_per_second": {"r²SCAN+rVV10": -5.1, "CCSD(T) on a cluster": -8.8, "HSE06-D3(BJ)": -7.1, "rev-vdW-DF2": -4.4, "RPBE": -10.8, "ωB97M-V on a cluster": -7.3}, "spread_in_decades": 4.4}, {"celsius": 250, "log10_per_second": {"r²SCAN+rVV10": 1.5, "CCSD(T) on a cluster": -0.6, "HSE06-D3(BJ)": 0.4, "rev-vdW-DF2": 1.9, "RPBE": null, "ωB97M-V on a cluster": 0.2}, "spread_in_decades": 2.5}, {"celsius": 600, "log10_per_second": {"r²SCAN+rVV10": 4.9, "CCSD(T) on a cluster": 3.7, "HSE06-D3(BJ)": 4.2, "rev-vdW-DF2": 5.1, "RPBE": null, "ωB97M-V on a cluster": 4.1}, "spread_in_decades": 1.4}]}, {"of": "Backwards from the path's end over the saddle. The molecule can desorb instead, so this doesn't rank gases by how readily they react.", "rates": [{"celsius": 25, "log10_per_second": {"r²SCAN+rVV10": 4.1, "CCSD(T) on a cluster": 0.6, "HSE06-D3(BJ)": 2.2, "rev-vdW-DF2": 4.8, "RPBE": -1.5, "ωB97M-V on a cluster": 1.4}, "spread_in_decades": 4.2}, {"celsius": 250, "log10_per_second": {"r²SCAN+rVV10": 7.2, "CCSD(T) on a cluster": 5.2, "HSE06-D3(BJ)": 6.1, "rev-vdW-DF2": 7.6, "RPBE": 4.0, "ωB97M-V on a cluster": 5.7}, "spread_in_decades": 2.4}, {"celsius": 600, "log10_per_second": {"r²SCAN+rVV10": 8.8, "CCSD(T) on a cluster": 7.6, "HSE06-D3(BJ)": 8.2, "rev-vdW-DF2": 9.1, "RPBE": null, "ωB97M-V on a cluster": 7.9}, "spread_in_decades": 1.5}]}]}, "states": {"about": "All of these are r²SCAN+rVV10's, unless a key names another method. An atom's number is its place in the cell, and a bonded neighbour is any atom within about 1.3 times the sum of the covalent radii, which at a saddle can be a mere contact. Energies count from the surface before the step, with any arriving gas far away. An imaginary wavenumber is from DFT's curvature along a direction that the optimiser's model gave, so its size is roughly a lower limit. Stiff vibrations are the harmonic ones above 1300 cm⁻¹, of the atoms around the reacting bonds alone. A slab's gap and edges are those of the whole thin slab at its k-points, surface states and underside included, so they aren't the material's own. Where a molecule has no bound empty level, its LUMO is a state of its box. The dipole is the whole cell's, and is positive where its positive end is on top. Bader's charges are from VASP's smooth valence density, in basins that critic2 found, and in tests lay up to 0.23 e from those of our DFT code (about 6% of Si's, and 10% of H's). ", "in_order": [{"state": "the surface before the step", "is": "a minimum", "lengths_Å": {"Si81–O85": 1.62}, "stiff_vibrations_per_cm": [3494, 3744], "bonded_neighbours_Å": {"Si81": "O78 1.62, O120 1.62, O85 1.62, O118 1.64", "O85": "Si61 1.61, Si81 1.62"}, "bader_charges_e": {"Si81": 3.24, "O85": -1.63}, "gap_eV": {"r²SCAN+rVV10": 5.53, "HSE06-D3(BJ)": 6.26}, "band_edges_from_the_vacuum_eV": {"r²SCAN+rVV10": {"highest_filled": -6.3, "lowest_empty": -0.76}, "HSE06-D3(BJ)": {"highest_filled": -7.06, "lowest_empty": -0.81}}, "dipole_e_Å": 0.85, "angles_deg": {"Si81–O85–Si61": 148}}, {"state": "the first arriving gas", "is": "a molecule of H₂O", "lengths_Å": {"O123–H124": 0.96}, "stiff_vibrations_per_cm": [1629, 3778, 3882], "bonded_neighbours_Å": {"O123": "H124 0.96, H125 0.96", "H124": "O123 0.96"}, "bader_charges_e": {"O123": -1.25, "H124": 0.62}, "homo_lumo_gap_eV": {"r²SCAN+rVV10": 7.19, "HSE06-D3(BJ)": 7.95}}, {"state": "the second arriving gas", "is": "a molecule of H₂O", "lengths_Å": {"O126–H127": 0.96}, "stiff_vibrations_per_cm": [1629, 3778, 3882], "bonded_neighbours_Å": {"O126": "H127 0.96, H128 0.96", "H127": "O126 0.96"}, "bader_charges_e": {"O126": -1.25, "H127": 0.62}, "homo_lumo_gap_eV": {"r²SCAN+rVV10": 7.19, "HSE06-D3(BJ)": 7.95}}, {"state": "the adsorbed complex", "is": "a minimum off the path, the lowest that was found with the gas whole, which may lie at another site", "energy_eV": -1.21, "lengths_Å": {"O126–H124": 1.91, "O123–H124": 0.98, "O126–H127": 0.97, "H125–O120": 1.98, "H128–O87": 2.04}, "stiff_vibrations_per_cm": [1640, 1703, 3310, 3539, 3643, 3659, 3707, 3724], "bonded_neighbours_Å": {"O87": "Si63 1.63, Si83 1.64", "O120": "H122 0.99, Si81 1.64", "O123": "H125 0.97, H124 0.98", "H124": "O123 0.98", "H125": "O123 0.97", "O126": "H127 0.97, H128 0.97", "H127": "O126 0.97", "H128": "O126 0.97"}, "bader_charges_e": {"O87": -1.63, "O120": -1.5, "O123": -1.32, "H124": 0.68, "H125": 0.63, "O126": -1.26, "H127": 0.64, "H128": 0.63, "sum over the atoms from the gas": -0.02}, "gap_eV": {"r²SCAN+rVV10": 5.36, "HSE06-D3(BJ)": 6.09}, "dipole_e_Å": 0.61}, {"state": "the path's start", "is": "a minimum", "energy_eV": -0.43, "lengths_Å": {"Si81–O123": 1.83, "O126–H124": 1.44, "O85–H127": 2.39, "O123–H124": 1.06, "O126–H127": 0.97, "Si81–O85": 1.72}}, {"state": "the saddle", "is": "a saddle", "energy_eV": -0.21, "lengths_Å": {"Si81–O123": 1.72, "O126–H124": 1.02, "O85–H127": 1.35, "O123–H124": 1.53, "O126–H127": 1.13, "Si81–O85": 1.88}, "angles_deg": {"H124–O123–Si81": 119, "O85–Si81–O123": 85, "O123–H124–O126": 147, "H127–O126–H124": 90, "O126–H127–O85": 158, "Si81–O85–H127": 112}, "imaginary_wavenumber_per_cm": 423, "stiff_vibrations_per_cm": [1376, 1669, 1910, 2841, 3132, 3503, 3762, 3791], "bonded_neighbours_Å": {"Si81": "O118 1.66, O78 1.68, O123 1.72, O120 1.72, O85 1.88", "O85": "Si61 1.64, Si81 1.88", "O123": "H125 0.96, Si81 1.72", "H124": "O126 1.02", "O126": "H128 1.00, H124 1.02, H127 1.13", "H127": "O126 1.13"}, "bader_charges_e": {"Si81": 3.24, "O85": -1.55, "O123": -1.43, "H124": 0.69, "O126": -1.33, "H127": 0.67}, "gap_eV": {"r²SCAN+rVV10": 4.98, "HSE06-D3(BJ)": 5.61}, "dipole_e_Å": 1.11}, {"state": "the path's end", "is": "a minimum", "energy_eV": -0.71, "lengths_Å": {"Si81–O123": 1.65, "O126–H124": 0.97, "O85–H127": 0.99, "O123–H124": 1.97, "O126–H127": 1.75, "Si81–O85": 2.97}, "stiff_vibrations_per_cm": [1668, 3049, 3294, 3511, 3645, 3660, 3801], "bonded_neighbours_Å": {"Si81": "O118 1.62, O120 1.63, O78 1.64, O123 1.65", "O85": "H127 0.99, Si61 1.61", "O123": "H125 0.96, Si81 1.65", "H124": "O126 0.97", "O126": "H124 0.97, H128 0.98", "H127": "O85 0.99"}, "bader_charges_e": {"Si81": 3.22, "O85": -1.5, "O123": -1.43, "H124": 0.66, "O126": -1.34, "H127": 0.69}, "gap_eV": {"r²SCAN+rVV10": 5.09, "HSE06-D3(BJ)": 5.85}, "dipole_e_Å": 0.73}, {"state": "the surface after the step", "is": "a minimum", "lengths_Å": {"Si81–O123": 1.65, "O85–H127": 0.96, "Si81–O85": 2.9}, "stiff_vibrations_per_cm": [3056, 3657, 3800, 3842], "bonded_neighbours_Å": {"Si81": "O118 1.62, O120 1.63, O78 1.64, O123 1.65", "O85": "H127 0.96, Si61 1.61", "O123": "H125 0.96, Si81 1.65", "H127": "O85 0.96"}, "bader_charges_e": {"Si81": 3.22, "O85": -1.5, "O123": -1.49, "H127": 0.71}, "gap_eV": {"r²SCAN+rVV10": 5.09, "HSE06-D3(BJ)": 5.84}, "band_edges_from_the_vacuum_eV": {"r²SCAN+rVV10": {"highest_filled": -6.02, "lowest_empty": -0.93}, "HSE06-D3(BJ)": {"highest_filled": -6.78, "lowest_empty": -0.94}}, "dipole_e_Å": 0.81}, {"state": "the leaving gas", "is": "a molecule of H₂O", "lengths_Å": {"O126–H124": 0.96}, "stiff_vibrations_per_cm": [1637, 3786, 3890], "bonded_neighbours_Å": {"H124": "O126 0.96", "O126": "H124 0.96, H128 0.96"}, "bader_charges_e": {"H124": 0.63, "O126": -1.25}, "homo_lumo_gap_eV": {"r²SCAN+rVV10": 7.19, "HSE06-D3(BJ)": 7.96}}]}, "structures": {"about": "Positions in Å of the reacting groups and the atoms that hold them, with the vacuum along +z. The minima and saddles are r²SCAN+rVV10's. The slab is periodic in its plane, so two bonded atoms may be printed a cell apart.", "the path's start": "Si61 7.42 13.94 11.87; O78 4.12 13.04 12.24; Si81 4.93 13.31 13.68; O85 6.45 13.17 12.89; O118 5.26 14.82 14.27; O120 3.54 13.12 14.67; O123 5.58 11.91 14.66; H124 6.62 11.75 14.76; H125 5.08 11.85 15.48; O126 8.05 11.59 14.77; H127 8.22 11.88 13.86; H128 8.27 10.62 14.77", "the saddle": "Si61 7.49 13.88 11.84; O78 4.28 12.97 12.17; Si81 4.93 13.24 13.69; O85 6.63 13.01 12.92; O118 5.38 14.76 14.15; O120 3.41 13.34 14.50; O123 5.37 11.90 14.67; H124 6.85 11.65 14.95; H125 4.69 11.83 15.35; O126 7.81 11.72 14.61; H127 7.44 12.25 13.69; H128 8.12 10.78 14.47", "the path's end": "Si61 7.64 13.85 11.72; O78 3.97 13.03 12.46; Si81 4.25 13.13 14.07; O85 6.86 12.82 12.69; O118 4.86 14.59 14.44; O120 2.87 12.88 14.89; O123 5.28 11.97 14.66; H124 7.19 11.79 15.09; H125 4.81 11.50 15.35; O126 8.12 11.73 14.83; H127 7.42 12.34 13.35; H128 8.30 10.77 14.80"}, "notes_on_the_results": {"doubts": ["Its top sheet keeps the crystal's tilts. In r²SCAN+rVV10 another pattern of tilts is lower, by 9 meV for each NH₂.", "The path's start lies 0.78 eV above the adsorbed complex. No path up to it was converged, so a higher saddle may lie there.", "Another proposed path, which might be lower, came to nothing in DFT. The path has a hump, at which no saddle was found."]}, "run_times": ["relaxations with the learned potential PET-MAD and D3(BJ), 2 runs (119 to 122 atoms): 154 to 479 s each on 8 vCPUs (AMD EPYC).", "search for the lowest product with the learned potential PET-MAD and D3(BJ), 3 runs (122 to 128 atoms): 516 to 538 s each on 16 vCPUs (AMD EPYC, Intel Xeon).", "search for the step's paths with the learned potential PET-MAD and D3(BJ) (128 atoms): 6,381 s on 16 vCPUs (AMD EPYC).", "starts for a second search with the learned potential PET-MAD and D3(BJ) (128 atoms): 501 s on 8 vCPUs (AMD EPYC).", "searches for saddles and their ends with a learned potential, and not DFT (128 atoms): 282 s on one shared H100.", "single points on a second search's paths with the learned potential PET-MAD and D3(BJ) (128 atoms): 187 s on 4 vCPUs (Intel Xeon).", "first guesses at the step's saddles with the learned potential PET-MAD and D3(BJ) (125 atoms): 268 s on 16 vCPUs (Intel Xeon).", "relaxations with a learned potential, and not DFT (125 atoms): 46 s on one shared H100.", "checks of the proposed structures with the learned potential PET-MAD and D3(BJ) (125 atoms): 17 s on 8 vCPUs (AMD EPYC).", "search for adsorbed complexes with the learned potential PET-MAD and D3(BJ), 2 runs (128 atoms): 875 to 1,421 s each on 16 vCPUs (AMD EPYC).", "single points of a molecule or a capped cluster in HSE06-D3(BJ), ωB97M-V, r²SCAN+rVV10, in a triple-zeta basis, in PySCF, 7 runs (3 to 18 atoms): 9 to 130 s each on 8 vCPUs (AMD EPYC, Intel Xeon).", "CCSD(T) of a molecule or a capped cluster in a triple-zeta basis, with MP2 in a quadruple-zeta one, in PySCF, 3 runs (3 to 12 atoms): 6 to 110 s each on 8 vCPUs (AMD EPYC, Intel Xeon).", "CCSD(T) of a molecule or a capped cluster in a triple-zeta basis, with MP2 in a quadruple-zeta one, in PySCF, 4 runs (15 to 18 atoms): 162 to 458 s each on 16 vCPUs (AMD EPYC, Intel Xeon)."]}